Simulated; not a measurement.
{"formula": "ScZr", "space_group": "C2/m", "property": "relaxed structure and formation energy", "method": {"name": "r²SCAN", "program": "our DFT code", "known_error": "On alloys and other crystals with few anions or none in our tests, it missed measured formation enthalpies by 0.05 eV per atom and volumes by 1.5% on average. Its competing phases and elements may have used any of our builds. Put on one zero, their energies agreed within 0.13 meV per atom in nine of ten, but about one magnetic run in fifty ended in another state."}, "notes": ["A learned potential took the relaxation's first steps, and DFT finished it. No distortion of lower symmetry was looked for, except any that an order of spins or orbitals brings, so the crystal may be unstable against one.", "The hull is built from a list of measured and predicted phases of these elements, in the same method. Most of those were relaxed by a learned potential and then loosely by DFT, which in a few left the potential's cell as it was.", "In our tests the cohesive energies of 22 transition metals missed by 0.4 eV per atom on average, and a compound carries its elements' errors in proportion.", "The states at the Fermi level are averaged over about 0.1 eV.", "The formation energy is relative to hcp Sc (ferromagnetic in r²SCAN, unlike the real metal; the moments lower that metal by about 40 meV per Sc atom) and ω-Zr (lower in r²SCAN than its usual form)."], "structure": {"cell": {"a": 11.628, "b": 3.27, "c": 5.721, "beta": 118.6}, "sites": [["Sc", "4i", 0.1245, 0, 0.4626], ["Zr", "4i", 0.376, 0, 0.0458]], "relaxed_in": "r²SCAN", "before_relaxation": {"source": "a calculated one from the Open Quantum Materials Database", "space_group": "C2/m", "cell": {"a": 11.608, "b": 3.244, "c": 5.672, "beta": 118.53}, "sites": [["Sc", "4i", 0.1243, 0, 0.4613], ["Zr", "4i", 0.3758, 0, 0.0452]]}}, "values": {"formation_energy_eV_per_atom": 0.003, "energy_above_hull_meV_per_atom": 14, "cohesive_energy_eV_per_atom": 4.86, "band_gap_eV": 0.0, "states_at_fermi_level_per_eV_per_atom": 1.2, "unenhanced_sommerfeld_coefficient_mJ_per_K2_per_mol_of_atoms": 2.82, "density_g_per_cm3": 4.74, "volume_Å3_per_atom": 23.87, "magnetic_order": "none", "dimensions_of_bonding": 3, "is_polar": false, "nearest_neighbours_Å": {"Sc–Sc": 3.12, "Zr–Zr": 3.17}, "neighbours": {"Sc": "5 Sc (1 at 3.12, 2 at 3.19 and 2 at 3.27 Å) and 7 Zr at 3.18 to 3.33 Å [anticuboctahedron]", "Zr": "5 Zr (3 at 3.17 and 2 at 3.27 Å) and 7 Sc at 3.18 to 3.33 Å [anticuboctahedron]"}, "lowest_mixture_of_other_formulas": [{"formula": "ScZr8", "space_group": "P6/mmm", "share_of_atoms": 0.562, "formation_energy_eV_per_atom": -0.02, "structure_is_by_analogy": true}, {"formula": "Sc", "share_of_atoms": 0.438}], "energy_above_that_mixture_meV_per_atom": 14}, "notes_on_the_results": {"notes": ["An estimate puts this formula's other structure higher. It rests on a stored DFT result in VASP's r²SCAN, shifted by a fit to the scale of our DFT code's r²SCAN. Only the shift depends on a structure that a learned potential relaxed. The nearest is in space group P-6m2, and is estimated to lie about 20 meV per atom higher.", "The relaxed crystal is itself among the listed phases, one from OQMD.", "No lower state came from starting with parallel or opposed spins."]}, "run_times": {"relaxation_and_ground_state": ["The learned potential PET-MAD, first guess at the structure, which DFT may not use (4 atoms): 8 s on 4 vCPUs (AMD EPYC).", "Our DFT code, r²SCAN single point, 13 runs: from 8 s (4 atoms, 324 k-points, light settings) to 23 s (8 atoms, 162 k-points, spin-polarised, light settings) on 4 vCPUs (AMD EPYC), summing to 3.2 min.", "Our DFT code, r²SCAN single point, 5 runs (8 atoms, spin-polarised, light settings): from 8 s (216 k-points) to 17 s (200 k-points) on 16 vCPUs (AMD EPYC), summing to 58 s.", "Our DFT code, r²SCAN relaxation (4 atoms, 384 k-points, 6 steps): 19 s on 4 vCPUs (AMD EPYC).", "Our DFT code, r²SCAN relaxation (4 atoms, 2,304 k-points, 5 steps): 30 s on 16 vCPUs (AMD EPYC).", "Our DFT code, r²SCAN single point with band energies (4 atoms, 480 k-points, bands at 614 k-points): 8 s on 16 vCPUs (AMD EPYC).", "Together these used 40 vCPU-minutes."]}}